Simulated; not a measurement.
{"formula": "BaMg5Bi4", "space_group": "P-3m1", "property": "dielectric response", "method": {"name": "r²SCAN perturbation theory for the field, and r²SCAN+rVV10 finite displacements for the vibrations, at 0 K", "program": "dft", "known_error": "In our tests against measurements, in r²SCAN, electronic permittivities of main-group and closed-shell compounds were typically 4% too high (65 crystals), and static ones from 20 to 40 were 16% off (20, mostly measured at room temperature)."}, "notes": ["In our tests on crystals that have gaps under 1.5 eV and no Pb or Bi, the electronic permittivity was up to 40% off.", "The indices and the reflectance, at normal incidence, hold well below the gap and above the vibrations, and the polarisability is by Clausius and Mossotti's relation. A single permittivity is a mean over directions, and the single index and the reflectance follow from the mean electronic permittivity. The principal indices are listed lowest first, and the birefringence is their spread.", "Tensors have x along a and y in the plane of a and b, and a Born tensor is that of the atom at its site's listed position, with a row for each direction of the field. An element's sites are numbered in the structure's order.", "The listed frequencies are harmonic, at Γ and transverse, with each degenerate set given once. Stability away from Γ wasn't calculated.", "The remaining notes are on the crystal's structure and ground state.", "Without spin–orbit coupling, the gap in r²SCAN+rVV10 of a compound of Pb, Bi or Po can be far wider than the real one, as it is in PbTe and Bi₂Te₃.", "With spin–orbit coupling a gap in r²SCAN+rVV10 is usually too narrow, so it needn't be nearer the real one than the gap without."], "caution": "Some of these results are doubtful; see the notes after them.", "values": {"static_permittivity": 23.5, "electronic_permittivity": 12.5, "ionic_permittivity": 11.0, "refractive_index": 3.54, "principal_refractive_indices": [3.497, 3.497, 3.628], "birefringence": 0.131, "reflectance_below_the_gap": 0.313, "electronic_polarisability_Å3_per_formula_unit": 58.1, "static_permittivity_tensor": [[23.9, 0, 0], [0, 23.9, 0], [0, 0, 22.7]], "electronic_permittivity_tensor": [[12.2, 0, 0], [0, 12.2, 0], [0, 0, 13.2]], "born_charges_e": [{"site": "Ba", "mean": 2.86, "tensor": [[2.23, 0, 0], [0, 2.23, 0], [0, 0, 4.11]]}, {"site": "Mg1", "mean": 3.11, "tensor": [[3.4, 0, 0], [0, 3.4, 0], [0, 0, 2.53]]}, {"site": "Mg2", "mean": 1.54, "tensor": [[1.61, 0, 0], [0, 1.61, 0], [0, 0, 1.41]]}, {"site": "Mg3", "mean": 1.94, "tensor": [[2.0, 0, 0], [0, 2.0, 0], [0, 0, 1.83]]}, {"site": "Bi1", "mean": -3.25, "tensor": [[-3.53, 0, 0], [0, -3.53, 0], [0, 0, -2.69]]}, {"site": "Bi2", "mean": -3.22, "tensor": [[-2.89, 0, 0], [0, -2.89, 0], [0, 0, -3.88]]}], "infrared_active_frequencies_cm-1": [37, 71, 80, 105, 114, 163, 195, 215, 222, 236], "permittivity_that_each_adds": [0.46, 0.24, 1.06, 1.86, 4.53, 0.91, 1.62, 0.03, 0.14, 0.14], "other_optical_frequencies_cm-1": [35, 55, 59, 87, 194, 210, 221, 238], "highest_polar_longitudinal_frequency_cm-1": 242}, "structure": {"cell": {"a": 4.756, "c": 15.643}, "sites": [["Ba", "1a", 0, 0, 0], ["Mg", "1b", 0, 0, 0.5], ["Mg", "2d", "1/3", "2/3", 0.2048], ["Mg", "2d", "1/3", "2/3", 0.67], ["Bi", "2d", "1/3", "2/3", 0.3962], ["Bi", "2d", "1/3", "2/3", 0.8581]], "relaxed_in": "r²SCAN+rVV10", "starting_structure": "a calculated one, made by putting other elements into a structure from the Materials Project or the Crystallography Open Database and relaxing it with the learned potential PET-OMat"}, "ground_state": {"method": "r²SCAN+rVV10", "program": "dft", "energy_above_hull_meV_per_atom": 7, "magnetic_order": "none"}, "notes_on_the_results": {"notes": ["The least direct gap is only 0.68 eV in r²SCAN+rVV10, whose gaps are usually too narrow, and spin–orbit coupling is left out, so the electronic permittivity and the figures that follow from it may be far off.", "Of the 11.0 that the ions add to the mean permittivity, 4.53 comes from the vibration at 114 cm⁻¹ (kinetic energy 89% Mg and 11% Bi), 1.86 from that at 105 cm⁻¹ (60% Ba and 35% Bi) and 1.62 from that at 195 cm⁻¹ (91% Mg). The lowest vibration that adds 0.1 or more is at 37 cm⁻¹ (74% Bi, 14% Ba and 12% Mg), and adds 0.46. The polar vibrations' mean frequency, weighted by what each adds and taken over inverse squares, is 98 cm⁻¹.", "The lowest optical vibration's kinetic energy is 91% Bi, and the highest one's 92% Mg.", "Spin–orbit coupling closes the gap in r²SCAN+rVV10, so these values, which leave it out, may be far off.", "The structure's symmetry forbids piezoelectricity."]}, "run_times": {"this_property": ["r²SCAN+rVV10 finite-difference Γ-point phonons with their ground state (10 atoms, 144 k-points): 62 s on 16 vCPUs (AMD EPYC).", "r²SCAN DFPT permittivity and Born charges with their ground state (10 atoms, 144 k-points, 1,125-point k-mesh for the density and further k-points of its own for the field's response): 2.3 min on 16 vCPUs (AMD EPYC).", "Together these used 53 vCPU-minutes."]}}